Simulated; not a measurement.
{"reaction": "GeH3(OH) → GeH3 + OH", "what": "Loss of OH from hydroxygermane as a radical, in the gas", "ligands": {"OH": "hydroxo"}, "about": "Each species is calculated as one uncharged molecule in vacuum, in its lowest form found, whatever its form in a real solid, liquid or vapour. Molecules are chosen to fill series, and some have never been made.", "series": ["Loss of OH from MH3(OH) as a radical, in the gas", "Loss of X from GeH3X as a radical, in the gas", "Loss of OH from Ge(OH)Z3 as a radical, in the gas"], "method": {"program": "The DFT code, in Gaussian basis sets, with all electrons and scalar relativity (X2C).", "structures": "Shapes, conformers and spins were searched with the learned potential OrbMol-v2. The lowest few of each spin were then relaxed in PBE0-D3(BJ), which also gave the harmonic vibrations. That used x2c-TZVPPall on C and H, and the energies' basis on other atoms.", "energies": "Single points on those structures, each with a search for lower electronic states, in x2c-TZVPPall (quadruple zeta from K on) with added diffuse functions, and with no counterpoise correction. Open shells are unrestricted, and so is a singlet where that lowers it. Each species has the spin that is lowest in ωB97M-V, which is the main method. ωB97M(2) is a double hybrid.", "CCSD(T)": "On restricted Hartree–Fock orbitals, in x2c-TZVPPall, plus MP2's change on going to x2c-QZVPPall with added diffuse functions. Hf to Hg instead have cc-pwCVTZ-PP and cc-pwCVQZ-PP, with core potentials. The valence is correlated, with any shells just under it, and the rest is frozen. It isn't extrapolated to a complete basis.", "thermal_terms": "An ideal gas at 1 bar, of rigid rotors with PBE0-D3(BJ)'s unscaled harmonic vibrations. The entropy of modes under about 100 cm⁻¹ is damped by Grimme's formula. Only one conformer counts, so entropies and free energies of floppy molecules are rough. All the methods share these terms, and the spin–orbit shift.", "charges_and_bond_orders": "Intrinsic charges and spin populations come from the DFT code's own form of intrinsic atomic orbitals, and bond orders are Wiberg–Mayer indices in similar orbitals.", "spin_orbit_coupling": "Only degenerate radicals' first-order lowering is counted, from their PBE0 orbitals, or for a free atom from the DFT code's built-in PBE atom."}, "check_against_measurements": "This reaction counts as unchecked, as the check had too few cases like it. On 36 measured main-group bond enthalpies (nearly all to H, halogens or alkyls, and none of them to Ga or In), ωB97M-V is off by a mean of 10 kJ/mol (3.1%), and passes the marks that were set beforehand.", "check_of_the_search": "Of 139 random reactions that were searched again, with 2.5 times the effort and other random starts, 0 of 263 species and 2 of 32 saddles came out over 4 kJ/mol lower. The largest fall in a barrier was 41 kJ/mol (13%). The reaction enthalpies moved by a mean of 0.1 kJ/mol (0.04%). That leaves out 1 whose repeat hadn't ended.", "products_less_reactants": {"enthalpy_at_298_K_kJ_per_mol": {"ωB97M-V": 411.1, "PBE0-D3(BJ)": 401.8, "r²SCAN-D4": 399.0, "ωB97M(2)": 420.5, "CCSD(T)": 416.5}, "agreement": "The 5 values agree on its sign. They span 21 kJ/mol, or 5% of ωB97M-V's.", "its_parts_kJ_per_mol": {"ωB97M-V electronic energy": 426.4, "spin–orbit shift": -0.8, "PBE0-D3(BJ) zero-point energy": -21.0, "heating to 298 K": 6.6}, "PBE0-D3(BJ)_entropy_at_298_K_J_per_mol_K": 141, "ωB97M-V_Gibbs_energy_at_1_bar_kJ_per_mol": {"298 K": 369, "500 K": 340, "700 K": 312}, "D3(BJ)_dispersion's_part_of_PBE0's_value_kJ_per_mol": 2.5}, "the_broken_bond_in_PBE0-D3(BJ)": {"ligand": "OH", "distances_Å": {"Ge–O": 1.78}, "bond_order": 0.81, "relaxed_force_constant_N_per_m": 380, "ligand's_intrinsic_charge_e": -0.44, "ligand's_Bader_charge_e": -0.64, "electronic_energy_to_part_the_unrelaxed_fragments_kJ_per_mol": 417, "their_relaxation_afterwards_kJ_per_mol": {"the rest": 0, "the ligand": 0}}, "ceilings_on_the_rate": {"method": "A rough ceiling, as no path was searched: the equilibrium constant, times the rate at which the two products would rejoin if every collision of hard spheres 5 Å across did so, and at most kT/h. A barrier to rejoining, a change of spin or the need to line up makes the real rate lower, perhaps by powers of ten. It's the forward rate alone, in the high-pressure limit, so a small molecule at a reactor's pressure can be far slower, and a surface far faster. The rates aren't checked against measurements, and an error of 10 kJ/mol changes one 8-fold at 300 °C. The methods share their entropies, whose error can be tenfold too, and isn't in the spread.", "200 °C": {"log10_of_the_rate_per_s": {"ωB97M-V": -28.0, "PBE0-D3(BJ)": -26.9, "r²SCAN-D4": -26.6, "ωB97M(2)": -29.0, "CCSD(T)": -28.6}, "spread_across_methods_in_powers_of_ten": 2.4, "in_ωB97M-V": {"set_by": "the products' parting", "ΔH_kJ_per_mol": 412, "log10_of_the_prefactor_of_exp(−ΔH/RT)_per_s": 17.5}}, "300 °C": {"log10_of_the_rate_per_s": {"ωB97M-V": -20.1, "PBE0-D3(BJ)": -19.2, "r²SCAN-D4": -19.0, "ωB97M(2)": -20.9, "CCSD(T)": -20.6}, "spread_across_methods_in_powers_of_ten": 2.0, "in_ωB97M-V": {"set_by": "the products' parting", "ΔH_kJ_per_mol": 412, "log10_of_the_prefactor_of_exp(−ΔH/RT)_per_s": 17.4}}, "400 °C": {"log10_of_the_rate_per_s": {"ωB97M-V": -14.5, "PBE0-D3(BJ)": -13.8, "r²SCAN-D4": -13.6, "ωB97M(2)": -15.3, "CCSD(T)": -15.0}, "spread_across_methods_in_powers_of_ten": 1.7, "in_ωB97M-V": {"set_by": "the products' parting", "ΔH_kJ_per_mol": 411, "log10_of_the_prefactor_of_exp(−ΔH/RT)_per_s": 17.4}}}, "species": [{"species": "GeH3(OH)", "name": "hydroxygermane", "formula": "H4GeO", "spin": "singlet", "starts_relaxed": {"by the learned potential": 24, "by DFT, until clearly higher": 3}, "in_PBE0-D3(BJ)": {"bonds_to_the_centre": [{"ligand": "H", "count": 2, "distances_Å": {"Ge–H": 1.532}, "bond_order": 0.93, "relaxed_force_constant_N_per_m": 265, "ligand's_intrinsic_charge_e": -0.12}, {"ligand": "H", "count": 1, "distances_Å": {"Ge–H": 1.521}, "bond_order": 0.96, "relaxed_force_constant_N_per_m": 279, "ligand's_intrinsic_charge_e": -0.09}, {"ligand": "OH", "count": 1, "distances_Å": {"Ge–O": 1.78}, "bond_order": 0.81, "relaxed_force_constant_N_per_m": 380, "ligand's_intrinsic_charge_e": -0.44}], "angles_degrees": {"H–Ge–H": [110, 112], "H–Ge–O": [104, 110]}, "centre's_charge_e": {"intrinsic": 0.76, "Bader": 1.68}, "dipole_moment_D": 1.49, "highest_filled_level_eV": -8.44, "orbital_gap_eV": 7.97, "zero_point_energy_kJ_per_mol": 96.1, "entropy_at_298_K_J_per_mol_K": 272, "strongest_harmonic_infrared_bands_[cm⁻¹,km/mol]": [[159, 90], [695, 122], [872, 110], [2136, 241], [2191, 94]], "atoms_Å": "Ge 0.000 0.000 0.000; H 0.223 -1.079 -1.064; H 0.047 1.397 -0.600; H -1.320 -0.255 0.734; O 1.348 -0.016 1.163; H 1.429 -0.851 1.625"}}, {"species": "GeH3", "name": "germanium trihydride", "formula": "H3Ge", "spin": "doublet", "⟨S²⟩_in_ωB97M-V": 0.751, "starts_relaxed": {"by the learned potential": 16, "by DFT, until clearly higher": 3}, "in_PBE0-D3(BJ)": {"bonds_to_the_centre": [{"ligand": "H", "count": 3, "distances_Å": {"Ge–H": 1.531}, "bond_order": 0.98, "relaxed_force_constant_N_per_m": 261, "ligand's_intrinsic_charge_e": -0.07}], "angles_degrees": {"H–Ge–H": [111]}, "centre's_charge_e": {"intrinsic": 0.21, "Bader": 0.98}, "centre's_intrinsic_spin_population": 0.97, "dipole_moment_D": 0.02, "highest_filled_level_eV": -6.28, "orbital_gap_eV": 3.5, "zero_point_energy_kJ_per_mol": 52.6, "entropy_at_298_K_J_per_mol_K": 230, "strongest_harmonic_infrared_bands_[cm⁻¹,km/mol]": [[697, 41], [858, 100], [2096, 14], [2142, 283]], "atoms_Å": "Ge 0.000 0.000 0.000; H -1.111 -0.764 -0.724; H 1.319 -0.076 -0.774; H -0.406 1.453 0.260"}}, {"species": "OH", "name": "hydroxyl radical", "formula": "HO", "smiles": "[OH]", "spin": "doublet", "⟨S²⟩_in_ωB97M-V": 0.753}], "run_times": ["search over shapes, conformers and spins, with the learned potential OrbMol-v2, 3 runs (2 to 6 atoms): 13 to 17 s each on 4 vCPUs (AMD EPYC, Intel Xeon).", "PBE0-D3(BJ) relaxations and vibrations, in the DFT code, 3 runs (2 to 6 atoms): 5 to 52 s each on 4 vCPUs (AMD EPYC).", "single points in four functionals, with PBE0's charges and bond orders, in the DFT code, 3 runs (2 to 6 atoms): 8 to 36 s each on 4 vCPUs (AMD EPYC).", "CCSD(T) in a triple-zeta basis, and MP2 in a quadruple-zeta one, in the DFT code (6 atoms): 6 s on 8 vCPUs (AMD EPYC).", "CCSD(T) in a triple-zeta basis, and MP2 in a quadruple-zeta one, in the DFT code, 2 runs (2 to 4 atoms): 3 to 5 s each on 4 vCPUs (AMD EPYC).", "PBE0-D3(BJ) single points of the two unrelaxed fragments, in the DFT code (4 atoms): 5 s on 4 vCPUs (AMD EPYC)."]}